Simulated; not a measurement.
{"film": "amorphous In–Ga–Zn oxide (In:Ga:Zn = 3:1:1)", "defect": "one added H", "method": "Plane-wave PAW DFT in VASP 6.6.1, with the potentials In_d, Ga_d_GW, Zn, O and H, at 450 eV, in a periodic amorphous cell of about 72 metal atoms, made self-consistent at the one k-point (¼, ¼, ¼). Each run begins with a rough one in PBEsol, which in a charged cell gives a BRMIX warning, as it starts from neutral atoms. Every run is a single point at a structure that r²SCAN relaxed in our DFT code, in a cell that a learned potential had quenched. A defect's structure is a minimum from a search about one site. It needn't be the lowest there, nor its charge the stable one. The cell has one defect for about 100 O, and a uniform background cancels any charge. Its O are matched to the perfect film's by the least movement, which also names any vacant site, and a distance from the defect is from the nearest of that site and its H. r²SCAN and LAK are meta-GGAs, and HSE06 is a screened hybrid. A shift is a core electron's binding energy, as XPS sees it, less its element's mean in the perfect cell. An initial-state shift has no hole, and is that of the depth of r²SCAN's 1s level, for the metals too. A shift with the hole comes from the cost in total energy of taking an electron from one atom's O 1s, In 3d, Ga 2p or Zn 2p shell and out of the cell, while the valence electrons relax, without spin, and the atoms and the other core electrons are held. That cost less the 1s level's depth is set against its mean over eight O, or two atoms of that metal, drawn at random from the perfect cell, and the difference is added to the initial-state shift. A defect's cell is aligned with the perfect one on the levels of the half of the atoms that lie furthest from the defect. The atoms described are any hydroxyl's O, the nearest metal to any H on metal and, where electrons are trapped, the nearby metal or pair of metals whose spheres gain most s electrons in r²SCAN. Beside an H, those must also match the metals that hold the electrons in our DFT code. If that leaves no O or no metal, the most changed one is added, which is that within 4 Å whose 1s level the defect moves most, up or down. In, Ga and Zn count as bonded to O within 2.65, 2.35 and 2.5 Å, and to H within 2.45, 2.2 and 2.25, and H to O within 1.3.", "film's_making": "The film is modelled by 8 cubic, periodic and stoichiometric cells of 168 atoms, with no surface and no hydrogen of their own. A learned potential cooled each from a melt, at 10 K/ps from 1,900 to 700 K, at no pressure. r²SCAN relaxed the cells to zero pressure, though a cube keeps a shear stress of about 1 GPa, and aged them: it put a vacancy (neutral, and +2) or a proton at each O, or a hydride beside each metal atom, relaxed, undid that and relaxed again, and kept any form that was over 0.04 eV lower with no O–O or metal–metal bond. A wider search can still find lower ones. A sputtered or ALD film isn't made so, and its structure may differ.", "known_errors": "An initial-state shift can have the wrong sign beside a defect: in our first 450 or so defects, r²SCAN's hole added 0.4 to 1.0 eV at a hydroxyl, and took 0.3 to 1.0 eV from a metal with trapped electrons, 0.2 ± 0.1 from a hydride's metal and 0.1 ± 0.2 from an O beside a vacancy. Beside a charged defect that was alone, with no free carriers, the shifts would be roughly 0.2 eV higher for each positive charge and lower for each negative one, which can be 100% of them, and that isn't added. The few drawn atoms leave the zero of the shifts with a hole unsure by about 0.04 eV, or 8% of a shift of 0.5 eV. In five defects' cells, a cutoff of 600 eV or four k-points moved r²SCAN's shifts by at most 0.01 eV, or 2% of their mean size. Between gases, such shifts were within about 5% of those of PySCF with all electrons, though each metal had only two or three gases. No larger cell was tried, and no second code has repeated a film.", "lab_check": "Against hydroxyls' measured O 1s shifts in eight crystalline hydroxides and oxyhydroxides, r²SCAN's were 14% (0.16 eV) off on average, mostly too small, which passes our bar of 25%. LAK's and HSE06's were 12% off. In amorphous InGaZnO₄, ZnGa₂O₄ and ZnAl₂O₄, seven separations of O 1s from a metal's line, less the same in that metal's own oxide, were 92% (0.23 eV) off in r²SCAN, which misses that bar, though the sources themselves scatter by 0.1 to 0.3 eV. The shifts of metal–metal bonds in GaSe and InSe had the right sign and were 33% too small, but are too few for a test. No shift at a vacancy or a hydride was checked.", "series": "XPS shifts: added H atoms in amorphous In–Ga–Zn oxide (In:Ga:Zn = 3:1:1)", "cell": {"name": "cell 7, site 115", "atoms_with_no_defect": "In42 Ga14 Zn14 O98", "side_Å": 12.91, "film's_density_g/cm³": 6.27}, "charge": "−1", "hydrogen_is": "a hydroxyl", "atoms_within_4_Å_of_the_defect_or_described_below,_by_their_numbers_in_this_cell,_xyz_in_Å": "H 168: 0.00 0.00 0.00; O 77: -0.98 -0.12 0.14; O 78: 1.54 0.44 0.00; Zn 64: -1.22 0.65 1.87; In 21: -1.53 0.62 -1.81; In 39: 1.76 -1.32 1.16; O 127: 0.34 0.10 -2.58; O 153: 0.15 -2.64 0.57; O 115: 0.20 -1.02 2.62; In 25: 1.68 2.30 1.02; O 158: -1.64 -1.61 -2.16; In 40: -1.90 -2.49 -0.34; O 130: 0.33 1.65 2.68; In 27: 2.72 -0.11 -1.71; O 97: -1.41 2.82 -1.18; Ga 51: 0.09 -1.80 -2.96; Ga 47: -0.67 -2.57 2.31; O 132: -3.31 0.93 -0.75; O 141: 1.98 -1.98 -2.58; O 89: 3.53 -1.50 0.04; O 140: 2.84 -0.16 2.63; O 152: -2.38 -2.62 1.68; O 76: -2.50 -0.16 3.11; In 16: 3.76 3.53 -0.40", "about_this_form": ["A wider search in r²SCAN has since found a lower form at this site and charge.", "In r²SCAN this form's highest filled level lies over the conduction edge or within 0.3 eV of it, so in a larger cell the band may take its electrons.", "Its H is bonded as at charge +1, and metals nearby trap the two further electrons. Except in Ga-rich films with no In, such forms nearly always lie over their site's form at +1 in HSE06, even with the Fermi level at the conduction edge."], "atoms": [{"line": "O 1s of atom 77", "is": "a hydroxyl's O", "neighbours_(and_how_many_O_each_metal_has)": "Zn at 1.91 Å (5 O), In at 2.15 Å (6 O), In at 2.59 Å (6 O); H at 0.999 Å", "from_the_defect_Å": 1.0, "in_the_perfect_film": "Zn at 1.96 Å (5 O), In at 2.18 Å (5 O), In at 2.19 Å (5 O), In at 2.24 Å (6 O)", "moved_from_there_Å": 1.27, "initial-state_shift_in_r²SCAN_eV": 0.09, "of_which_the_change_from_the_perfect_film_eV": -0.32, "shift_with_the_hole_eV": {"r²SCAN": 0.77, "LAK": 0.86, "HSE06": 0.74}}, {"line": "In 3d of atom 16", "is": "a metal with a share of the trapped electrons", "neighbours": "O at 2.06, 2.14 and 2.15 Å; nearest metal In at 2.80 Å", "from_the_defect_Å": 5.17, "in_the_perfect_film": "O at 2.07, 2.08, 2.08, 2.09 and 2.57 Å; nearest metal In at 3.17 Å", "moved_from_there_Å": 0.26, "s_electrons_gained_in_r²SCAN": 0.17, "initial-state_shift_in_r²SCAN_eV": 0.07, "of_which_the_change_from_the_perfect_film_eV": 0.1, "shift_with_the_hole_eV": {"r²SCAN": -0.52, "LAK": -0.58, "HSE06": -0.57}}, {"line": "In 3d of atom 25", "is": "a metal with a share of the trapped electrons", "neighbours": "O at 2.13, 2.19, 2.21 and 2.24 Å; nearest metal In at 2.80 Å", "from_the_defect_Å": 3.03, "in_the_perfect_film": "O at 2.05, 2.12, 2.16, 2.18 and 2.24 Å; nearest metal Zn at 3.04 Å", "moved_from_there_Å": 0.41, "s_electrons_gained_in_r²SCAN": 0.08, "initial-state_shift_in_r²SCAN_eV": 0.45, "of_which_the_change_from_the_perfect_film_eV": 0.13, "shift_with_the_hole_eV": {"r²SCAN": -0.06, "LAK": -0.1, "HSE06": -0.11}}], "other_atoms_within_4_Å": {"columns": "the atom (and its neighbours), its distance from the defect in Å, its initial-state shift in r²SCAN, and the change in that from the perfect film, in eV", "rows": ["O 78 (In3) 1.60 -0.16 0.01", "Zn 64 (5 O) 2.32 -0.10 -0.38", "In 21 (6 O, was 5 O) 2.45 -0.30 -0.24", "In 39 (6 O) 2.49 -0.21 -0.56", "O 127 (In3Ga) 2.61 -0.38 -0.19", "O 153 (In2GaZn) 2.71 0.21 -0.08", "O 115 (In2GaZn) 2.82 -0.14 -0.08", "O 158 (In3Ga, was In2Ga) 3.15 -0.34 -0.01", "In 40 (6 O, was 5 O) 3.15 -0.16 -0.06", "O 130 (In3Zn) 3.17 0.64 0.11", "In 27 (6 O) 3.21 0.07 0.25", "O 97 (InGaZn) 3.37 -0.27 -0.10", "Ga 51 (5 O) 3.47 -0.24 0.12", "Ga 47 (4 O) 3.51 0.12 -0.06", "O 132 (In2Ga) 3.52 -0.48 -0.37", "O 141 (InGaZn2) 3.80 0.15 0.31", "O 89 (In4, was In3) 3.84 -0.01 -0.32", "O 140 (In4) 3.88 -0.10 -0.28", "O 152 (In2Ga) 3.92 -0.02 -0.10", "O 76 (InGa2Zn) 3.99 0.11 -0.10"]}, "initial-state_shifts_in_r²SCAN_of_the_cell's_97_O_other_than_a_hydroxyl's": {"mean_change_from_the_perfect_film_of_the_13_within_4_Å_eV": -0.09, "greatest_eV": {"here": 0.73, "at_the_same_sites_in_the_perfect_film": 0.7}, "number_over_+0.8_eV": {"here": 0, "at_the_same_sites_in_the_perfect_film": 0}}, "rough_addition_to_the_shifts_beside_the_defect_if_it_were_alone,_with_no_background_or_free_carriers,_as_a_point_charge_in_the_film's_calculated_static_permittivity_eV": -0.19, "mean_seconds_for_one_hole_on_16_vCPUs,_with_the_last_two_starting_from_r²SCAN's_orbitals": {"the start in PBEsol": 260, "r²SCAN": 436, "LAK": 637, "HSE06": 2905}, "run_times": ["r²SCAN ground state, with core levels and field gradients, in VASP, 2 runs (168 to 169 atoms): 625 to 725 s each on 16 vCPUs (AMD EPYC, Intel Xeon).", "single points with a core hole in r²SCAN, then LAK, then HSE06, in VASP, 3 runs (169 atoms): 3,333 to 5,418 s each on 16 vCPUs (AMD EPYC, Intel Xeon).", "LAK ground state, with core levels and field gradients, in VASP (169 atoms): 685 s on 16 vCPUs (Intel Xeon).", "HSE06 ground state, with core levels and field gradients, in VASP (169 atoms): 4,531 s on 16 vCPUs (AMD EPYC)."]}